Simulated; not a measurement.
{"step": "Ta(CH3)3Cl2* + Si* → Ta(CH3)3Cl* + SiCl*", "covered_by": "Si*, 18 in the cell, or 11.8 a nm²", "face": "TaSi₂(10-12)", "about": "Part of a network of reactions for the thermal atomic layer deposition of TaSi2 on itself. The slab was cut from the crystal at rev-vdW-DF2's lattice (a = 4.800, c = 6.586 Å), and is 7.6 Å thick, with its lowest 52% of atoms held and Si outermost. In rev-vdW-DF2 it had the lowest surface energy of 24 endings of 6 low-index faces that aren't polar, each in its smallest cell, at chemical potentials midway between those of the film's equilibria with its two neighbouring solids. In rev-vdW-DF2's tests of this slab with Cl, CO and an adatom, a finer k-mesh than the energies' moved an energy of adsorption by up to 0.009 eV (0.6%), a wider cell (where the site was the same) by 0.01 eV (0.7%), and more held layers by 0.06 eV (3.8%), where the percentages are of those energies' mean size.", "method": "Plane-wave PAW DFT in our DFT code. rev-vdW-DF2 made the structures and vibrations, from starts that learned potentials proposed, and r²SCAN+rVV10, optB88-vdW and RPBE are single points on those structures. optB88-vdW is close kin to rev-vdW-DF2, so their agreement shows little. RPBE has no dispersion, so it binds large fragments too weakly, to the slab and to each other. A star marks what is adsorbed. Energies are electronic, with no zero-point energy unless they say so. PET-MAD ran with D3 dispersion. The slab is Ta27Si60, with its lowest 45 atoms held, in a cell of 1.53 nm² by 27.5 Å, with a dipole correction. Its k-mesh is 2×2 shifted for structures and 3×3 shifted for energies, which are extrapolated from a Gaussian smearing of 0.2 eV. Each energy had a search for lower electronic states. rev-vdW-DF2's also tested for a magnet, and the other methods have spin only where it found one. In a bond or a structure the slab's atoms are marked (s) and the layer's (l), and z is from the slab's highest atom under the layer alone. Atoms count as bonded within 1.22 times the sum of their covalent radii plus 0.1 Å, and hollows of different stacking aren't told apart. Wavenumbers are with the slab held still, so by the reduced mass the stretch of a bond to one of its atoms is too low, by up to about half where that atom is much the lighter. The layer is held still too, so the stretch of a heavy atom's bond to one of its light atoms can be several times too low. The layer serves as the surface. Its atoms stay near their places in the lowest arrangement found in which all touch the slab, and none of the slab's moves by over about 1.8 Å. Each energy is taken against that layer alone. Whatever the equation names is added to the whole layer. Whether such a layer would form, or last at a process's temperature, isn't tested here. Each reactant and product is at its lowest found, in a cell of its own with the whole layer.", "the_layer_alone_in_rev-vdW-DF2": {"copies_by_their_bonds": {"Si to 1 Si and 1 Ta": 5, "Si to 3 Si and 1 Ta": 4, "Si to 2 Si and 2 Ta": 4, "Si to 1 Si": 2, "Si to 4 Si and 2 Ta": 1, "Si to 1 Si and 2 Ta": 1, "no bond to the slab": 1}, "contacts_of_bonding_length_between_copies": {"Si–Si": 20}, "it_rebuilds_the_face": "It moves atoms of the slab by up to about 1.6 Å."}, "search": "The learned potential PET-MAD began 18 scans and 40 guesses with the bonds half made, and refined the lowest. DFT tried 4 of its lowest paths, and a lower one may exist. Moves between sites are taken to be faster than the step.", "known_errors": ["Against 15 barriers of small molecules on Ru, Rh, Ir and NiAl, derived from measurements (three are those of functionals that match molecular beams, one of them RPBE), the mean absolute error was 0.41 eV (46% of the mean size) in rev-vdW-DF2, 0.50 (55%) in r²SCAN+rVV10, 0.35 (39%) in optB88-vdW and 0.16 (18%) in RPBE. On average rev-vdW-DF2 put the 7 from the gas 0.56 eV (77%) too low, the 5 splittings on the surface 0.29 eV (31%) too low and the 3 recombinations 0.28 eV (22%) too high. In rev-vdW-DF2, 29 differences between them of over 0.2 eV (0.87 on average) were 58% off, and 86% had the right sign. So rev-vdW-DF2 missed our pass mark (0.2 eV and 25%, with differences under 50% off and 85% right in sign). RPBE met it. Trends between faces are barely tested. No measured case had a halogen, a precursor or a large ligand, or was on Mo or a silicide.", "In all 26 whole reactions that were checked against tabulated enthalpies (of metal halides, carbonyls and RuO₄), all four methods put the way from the gaseous precursor to the film too far uphill, by a mean 1.6 to 1.9 eV a molecule (47% to 57% of the mean size). Their spread doesn't show this error, and how it's shared among the steps is unknown.", "That check is of clean faces. Among spectators only two values were checked, water's binding among O on Ru and CO's barrier to burning among O on Rh (with 0.44 of a layer, against the measured 0.5), and the mean absolute error was 0.18 eV (20% of the mean size) in rev-vdW-DF2, 0.33 (37%) in r²SCAN+rVV10, 0.18 (21%) in optB88-vdW and 0.27 (30%) in RPBE. These are too few for a pass.", "A lower arrangement may exist. A fragment that is no step's reactant has seldom had such a start.", "Of 161 random states and tops on covered faces, a search twice as long from another seed found one lower by over 0.1 eV for 29 (18%), by 1.12 eV at most, and only a higher one for 25. It found one for 1 of the 2 that had none.", "In 14 random cases with no spin in the narrower cells, VASP's r²SCAN+rVV10 gave the saddles' heights over their two ends within 0.008 eV of this program's on average (1.0% of their mean size), and 0.04 eV at worst."], "outcome": "The top is a saddle that was converged on DFT's forces, with a negative curvature along its mode. DFT relaxations from its two sides gave the structures before and after it. Those could stop at 0.05 eV/Å, so either may be a shelf and no true minimum. It's the highest point of a path of several stages, not all of which DFT followed.", "top_above_the_reactants_eV": {"covered": {"r²SCAN+rVV10": 1.16, "optB88-vdW": 1.34, "RPBE": 1.59}}, "rates": {"about": "By transition-state theory, at kT/h over the highest in free energy of the top and the two sides, with no tunnelling, diffusion or count of equivalent paths. Where two fragments meet, a constant is per site, and is to be multiplied by both coverages. The adsorbate's atoms vibrate harmonically on a rigid slab, with imaginary modes and those under 50 cm⁻¹ raised to that, which understates the entropy of what is loosely bound. They leave out the layer's own vibrations and the entropy of its arrangements. The products apart have no energy here, so no rise to them is counted.", "°C": [200, 300, 400], "forward": {"rev-vdW-DF2_zero_point_change_to_the_top_eV": -0.02, "rev-vdW-DF2_prefactor_over_the_top_at_300_°C_per_s": "9.6e+11", "log10_rate_constant_per_s": {"rev-vdW-DF2": [0.8, 2.7, 4.1], "r²SCAN+rVV10": [-0.2, 1.9, 3.4], "optB88-vdW": [-2.1, 0.4, 2.1], "RPBE": [-4.8, -1.8, 0.2], "range": [5.6, 4.5, 3.9], "range_without_RPBE": [2.9, 2.3, 2.0]}}}, "in_rev-vdW-DF2": {"apart": {"Ta(CH3)3Cl2*": "Ta to 1 Si", "Si*": "Si to 4 Si", "SiCl*": "Si to 4 Si"}, "along_the_path": {"before": {"eV_against_the_top_on_the_structures_mesh": -0.23, "parting_Ta1–Cl14_Å": 2.7, "forming_Cl14–Si16_Å": 2.28, "bonded": "Ta to 2 Si; Cl to 1 Si; Si to 2 Si"}, "top": {"eV_against_the_top_on_the_structures_mesh": 0.0, "parting_Ta1–Cl14_Å": 2.9, "forming_Cl14–Si16_Å": 2.26, "bonded": "Ta to 2 Si; Si to 5 Si"}, "after": {"eV_against_the_top_on_the_structures_mesh": -0.39, "parting_Ta1–Cl14_Å": 4.39, "forming_Cl14–Si16_Å": 2.11, "bonded": "Ta to 2 Si; Si to 5 Si"}}, "at_the_top": {"bonds_to_the_slab_Å": {"Ta1–Si(l)": [2.84, 2.87], "Si16–Si(l)": [2.5, 2.54, 2.61, 2.74], "Si16–Si(s)": [2.53]}, "own_bonds_Å": {"Ta1–C2": 2.19, "Ta1–C6": 2.17, "Ta1–C10": 2.16, "Ta1–Cl14": 2.9, "Ta1–Cl15": 2.39, "Cl14–Si16": 2.26}, "bader_charge_e": -0.02, "bader_charges_e": {"Ta1": 2.04, "C2": -0.39, "C6": -0.43, "C10": -0.46, "Cl14": -0.67, "Cl15": -0.61, "Si16": 0.45}, "work_function_eV": {"the_layer_alone": 4.92, "with_it": 4.77}, "wavenumbers_cm-1": "31 37 48 68 71 91 98 127 137 143 156 177 192 208 229 248 254 261 278 283 330 367 463 502 547 572 605 614 631 702 1137 1152 1175 1323 1356 1368 1370 1383 1392 2812 2909 2916 2941 2981 2994 3006 3008 3012", "structure_Å": "Ta1 0.00 0.00 2.37; C2 1.11 1.67 3.25; H3 1.32 1.35 4.28; H4 0.44 2.55 3.30; H5 2.05 1.98 2.78; C6 -0.98 -0.16 4.30; H7 -1.96 -0.64 4.20; H8 -0.38 -0.74 5.02; H9 -1.13 0.86 4.71; C10 1.96 -0.90 2.42; H11 2.13 -1.87 1.92; H12 1.90 -1.13 3.52; H13 2.84 -0.27 2.28; Cl14 -0.63 -2.79 2.88; Cl15 -1.83 1.37 1.66; Si16 -1.18 -3.96 1.02; Si(l) 1.13 1.40 0.14; Si(l) 0.13 -1.03 -0.27; Si(s) -0.86 -3.68 -1.47; Si(l) -2.41 -2.04 0.00; Si(l) -3.27 -5.08 -0.34; Si(l) -1.19 -6.51 0.46; Si(l) 1.16 -3.70 0.08"}}, "notes": ["The equation's Si* is a further atom on the whole layer, which is often bound more weakly than the layer's own, and its coverage isn't the layer's. Handing the same piece to the layer's own atoms is another step, the plain splitting."], "doubts": ["Some of these results are doubtful; see the notes after them."], "notes_on_the_results": {"doubts": ["Si* moves an atom of the slab or the layer by 1.28 Å, so it doesn't simply lie on the face as that was cut.", "SiCl* moves an atom of the slab or the layer by 1.11 Å, so it doesn't simply lie on the face as that was cut.", "On a rigid slab the saddle has no imaginary mode, so its lowest one is left out of the rates.", "The new bond has already formed in the minimum before this top. DFT didn't follow the way there, so the barrier may be too low."]}, "run_times": ["a search for a fragment's layers with the learned potential PET-MAD (120 atoms): 3,167 s on 16 vCPUs (AMD EPYC).", "anneals by molecular dynamics, and relaxations with a learned potential, and not DFT (105 atoms): 94 s on one shared H100.", "relaxations with a learned potential, and not DFT (105 atoms): 2 s on one shared H100.", "rev-vdW-DF2 relaxation of a slab in our DFT code, 5 runs (105 atoms): 73 to 184 s each on 16 vCPUs (AMD EPYC, Intel Xeon).", "rev-vdW-DF2 single point on a slab in our DFT code, with a search for lower electronic states, 4 runs (105 to 121 atoms): 32 to 478 s each on 16 vCPUs (AMD EPYC).", "a search for a fragment's poses with the learned potential PET-MAD (120 atoms): 1,586 s on 16 vCPUs (Intel Xeon).", "a search for a step's saddles with the learned potential PET-MAD (121 atoms): 3,910 s on 16 vCPUs (Intel Xeon).", "rev-vdW-DF2 search for a saddle and its ends in our DFT code, with the learned potential PET-MAD choosing the steps (121 atoms): 4,229 s on 16 vCPUs (AMD EPYC).", "r²SCAN+rVV10 single point on a slab in our DFT code, with a search for lower electronic states, 2 runs (105 to 121 atoms): 243 to 628 s each on 16 vCPUs (AMD EPYC, Intel Xeon).", "optB88-vdW single point on a slab in our DFT code, with a search for lower electronic states, 2 runs (105 to 121 atoms): 74 to 141 s each on 16 vCPUs (AMD EPYC, Intel Xeon).", "RPBE single point on a slab in our DFT code, with a search for lower electronic states, 2 runs (105 to 121 atoms): 68 to 79 s each on 16 vCPUs (AMD EPYC).", "rev-vdW-DF2 force constants of an adsorbate by finite differences in our DFT code, 3 runs (121 atoms): 877 to 1,114 s each on 16 vCPUs (AMD EPYC, Intel Xeon)."]}